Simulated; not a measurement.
{"formula": "Mg4Rh2PdAu", "space_group": "R-3m", "property": "Mössbauer parameters", "of": {"nucleus": "197Au"}, "method": {"name": "r²SCAN", "program": "dft", "known_error": "Those of linear gold(I) were 11 to 38% too small, and those of square-planar gold(III) up to 1.9 mm/s off, most of all where the measured one is near zero."}, "notes": ["Spin–orbit coupling is left out, which can move the gradients at and beside Au. In our tests it moved some heavy elements' by next to nothing, and Bi's in Bi₂Se₃ by over half.", "The line was fitted to shifts from −1.47 to +2.45 mm/s, so one outside that range may be further off."], "structure": {"cell": {"a": 4.431, "c": 21.706}, "sites": [["Mg", "6c", 0, 0, 0.123], ["Mg", "6c", 0, 0, 0.3731], ["Rh", "6c", 0, 0, 0.2489], ["Pd", "3a", 0, 0, 0], ["Au", "3b", 0, 0, 0.5]], "relaxed_in": "r²SCAN", "starting_structure": "a calculated one from the Alexandria database"}, "values": {"sites": {"Au": {"isomer_shift_mm_per_s": null, "quadrupole_splitting_mm_per_s": 0.11, "Vzz_1e21_V_per_m2": 1.03, "asymmetry": 0, "Vzz_axis": "along c (towards a neighbouring Mg)"}}}, "ground_state": {"method": "r²SCAN", "program": "dft", "energy_above_hull_meV_per_atom": 8, "magnetic_order": "none"}, "notes_on_the_results": {"notes": ["The parameters are for atoms at rest. Velocities are for the γ ray of 77.3 keV. The splitting has the sign of eQVzz, for the ground level's tabulated quadrupole moment Q of +547 mb (Stone, IAEA, INDC(NDS)-0833, 2021).", "At Au the isomer shift comes out as +3.43 mm/s.", "By Löwdin's projections in the DFT code, Au's d orbitals hold 9.78 electrons, and dxy + dx²−y² − (dxz + dyz)/2 − dz² is 0.00, with z along the axis of Vzz. These counts move charge from anions to cations, so they compare only between sites with like neighbours, and to about 0.03 electron. A positive imbalance makes Vzz more positive, but uneven p orbitals, which aren't counted, often outweigh it.", "The isomer shift is against a source in Pt, from the density at the nucleus by a straight line that is fitted to the measured shifts of 12 sites. It misses those by nearly a fifth of their range, so the shift isn't given as a value."]}, "run_times": {"this_property": ["r²SCAN single point with electric field gradients (8 atoms, 4,000 k-points): 82 s on 4 vCPUs (Intel Xeon).", "r²SCAN single point with electric field gradients on a coarser k-mesh as a check (8 atoms, 1,372 k-points): 26 s on 4 vCPUs (Intel Xeon).", "r²SCAN single point (8 atoms, 864 k-points): 22 s on 4 vCPUs (AMD EPYC).", "Together these used 8.7 vCPU-minutes."]}}